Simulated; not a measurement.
{"formula": "La7ReBr12", "space_group": "R-3", "property": "electric field gradients and quadrupole couplings", "method": {"name": "r²SCAN+rVV10", "program": "dft", "known_error": "In our tests on 74 crystals, none a known magnet or with a U, 83 quadrupole couplings lay typically 10% from the measured ones, but small ones can be far off, and in four salts with nearly degenerate d orbitals Fe's Mössbauer splittings were mostly 1.6 to 3 times too large."}, "notes": ["Spin–orbit coupling is left out, which can move the gradients at and beside Re. In our tests it moved some heavy elements' by next to nothing, and Bi's in Bi₂Se₃ by over half.", "The gradients are those of the magnetic state, whose order, uneven filling of the orbitals or slight distortion can give a site a gradient or an asymmetry that the structure's symmetry forbids. An NQR line leaves out the hyperfine field of that order, which would split it.", "The remaining notes are on the crystal's structure and ground state.", "Without a U, r²SCAN+rVV10 can turn an insulating oxide or halide with moments into a metal.", "r²SCAN+rVV10 can give a metal moments that are too large, or that the real one lacks, and can choose the wrong order."], "caution": "Some of these results are doubtful; see the notes after them.", "structure": {"cell": {"a": 15.384, "c": 42.064}, "sites": [["La", "6c", 0, 0, 0.1199], ["La", "6c", 0, 0, 0.3693], ["La", "18f", 0.0424, 0.166, 0.2114], ["La", "18f", 0.0431, 0.1663, 0.7108], ["La", "18f", 0.0439, 0.1669, 0.9617], ["La", "18f", 0.0444, 0.1678, 0.4614], ["Re", "3a", 0, 0, 0], ["Re", "3b", 0, 0, 0.5], ["Re", "6c", 0, 0, 0.2494], ["Br", "18f", 0.0206, 0.5838, 0.6666], ["Br", "18f", 0.0229, 0.585, 0.4161], ["Br", "18f", 0.0235, 0.5863, 0.9157], ["Br", "18f", 0.0239, 0.589, 0.1657], ["Br", "18f", 0.0455, 0.175, 0.837], ["Br", "18f", 0.0468, 0.1745, 0.5867], ["Br", "18f", 0.05, 0.1874, 0.085], ["Br", "18f", 0.0501, 0.1895, 0.3351]], "relaxed_in": "r²SCAN+rVV10", "starting_structure": "a guess, made by putting other elements into another crystal's structure, and relaxing or resizing it with learned potentials"}, "values": {"sites": null}, "ground_state": {"method": "r²SCAN+rVV10", "program": "dft", "energy_above_hull_meV_per_atom": 29, "magnetic_order": "ferrimagnetic", "kind_of_order_is_decided_in_this_method": false}, "notes_on_the_results": {"notes": ["The gradients are for atoms at rest. Vzz is the tensor's principal value of largest size, in 10²¹ V/m², and η its asymmetry. C_Q is the size of eQVzz/h, for ¹⁸⁷Re, which has spin 5/2 and Q = +1940 mb (Stone, IAEA, INDC(NDS)-0833, 2021). A site's number counts its element's sites in the structure's order. None is given as a value, since a gradient at Re didn't settle.", "At Re1, Vzz = −7.34 along c and η = 0, so ¹⁸⁷Re has C_Q = 344 MHz and its highest NQR line at 103 MHz. A coarser mesh of k-points changes it by 6%.", "The gradient at Re2 didn't settle, since its Vzz of about −4.61 changes by 5.73 on a coarser mesh of k-points.", "At Re3, Vzz = −5.69 along c and η = 0, so ¹⁸⁷Re has C_Q = 267 MHz and its highest NQR line at 80.1 MHz. A coarser mesh of k-points changes it by 19%.", "By Löwdin's projections, Re1's d orbitals hold 6.15 electrons, and dxy + dx²−y² − (dxz + dyz)/2 − dz² is +0.06, with z along the axis of Vzz; Re3's d orbitals hold 6.17 electrons, and dxy + dx²−y² − (dxz + dyz)/2 − dz² is +0.02, with z along the axis of Vzz. These counts move charge from anions to cations, so they compare only between sites with like neighbours, and to about 0.03 electron. A positive imbalance makes Vzz more positive, but uneven p orbitals, which aren't counted, often outweigh it.", "Vzz at other sites: La1 −1.08, La2 −3.50, La3 −2.77 (with η = 0.87, so of unsure sign), La4 −4.92, La5 −3.82, La6 −3.49, Br1 −7.99 (with η = 0.81, so of unsure sign), Br2 −7.26 (with η = 0.84, so of unsure sign), Br3 −7.39 (with η = 0.90, so of unsure sign), Br4 −6.95 (with η = 0.90, so of unsure sign), Br5 +2.73, Br6 +2.68, Br7 −1.98, Br8 −2.24.", "At another element's site that isn't called unsure, a coarser mesh of k-points may change the gradient by up to a quarter, or by 0.04 × 10²¹ V/m² where it is small.", "The remaining notes are on the crystal's structure and ground state.", "The crystal's relaxation began in space group R-3 with 20 atoms in the primitive cell, and didn't keep that symmetry.", "The magnetic order is undecided, since the lowest states are too close to rank with confidence.", "The La ions lie on a symmetry axis and, by a rough count from the net moment, may have their d level partly filled, and no run started from a Jahn–Teller distortion that alternates from ion to ion. So r²SCAN+rVV10 could have missed a gap that needs such a distortion, or an order of the orbitals or charges."]}, "run_times": {"this_property": ["r²SCAN+rVV10 single point with electric field gradients, 2 runs (80 atoms, spin-polarised, 800 eV cutoff): 43 min (25 k-points) and 58 min (50 k-points) on 32 vCPUs (Intel Xeon).", "r²SCAN+rVV10 single point (80 atoms, 16 k-points, spin-polarised): 11 min on 16 vCPUs (Intel Xeon).", "Together these used 57 vCPU-hours."]}}